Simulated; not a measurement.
{"formula": "ZrSiO4", "space_group": "I4_1/a", "property": "point defect", "of": {"defect": "Si on Zr's site"}, "method": {"name": "r²SCAN supercell at one k-point, searched from several starting structures in PBEsol, relaxed in VASP, given its energies by single points in our DFT code, corrected for its size, and set against HSE06's band edges", "program": "VASP 6.6.1 for the supercells' structures, with our DFT code for their energies, our DFT code for the band edges and the permittivity, and pydefect 0.10.1 for the correction", "known_error": "This sort of defect wasn't checked systematically, but donors' levels deeper than 0.1 eV were 0.4 eV from measured ones on average, and anion vacancies' 0.6 eV; formation energies were 0.5 eV off for Schottky and Frenkel pairs, nearly all in halides, and a like calculation of neutral oxygen vacancies was 0.8 eV off. All those tests but the oxygen vacancies' had VASP's energies for the supercells, and not our DFT code's. The cells weren't relaxed again in our DFT code, which would usually change the energies only slightly. A capture's relaxation and emission peak are more sensitive to that."}, "notes": ["Charges from +4 to −2 were calculated, in a supercell of 96 atoms whose images lie 9.5 Å apart. There, at one mean-value k-point, away from Γ, VASP relaxed 22 defect structures with PBEsol, and then, with r²SCAN, the best at each charge that the defect held. A relaxation stops, often at its first step in the second functional, once it is predicted to gain under 4 meV more in the first or 8 meV in the second, and that gain is counted. One that runs out of steps may have up to 50 meV left. The size correction (after Kumagai and Oba) uses a static permittivity of 13.6 to 15.6 by axis.", "O₂ is taken as no richer than at 1000 K and 1 bar, and all else is at 0 K.", "The remaining notes are on the crystal's structure and ground state.", "The measured crystal that matches it was made under high pressure, and may be only metastable at normal pressure.", "A real form can lie above another if it is made at high pressure or temperature. DFT can also misrank two forms, as r²SCAN puts rutile above anatase, and hcp Co above bcc.", "The gap in r²SCAN is typically 20 to 30% too narrow, by our tests."], "structure": {"origin_choice": 2, "cell": {"a": 4.739, "c": 10.534}, "sites": [["Zr", "4a", 0, 0.25, 0.125], ["Si", "4b", 0, 0.25, 0.625], ["O", "16f", 0.1569, 0.0087, 0.2977]], "relaxed_in": "r²SCAN", "starting_structure": "a measured one from the Crystallography Open Database"}, "values": {"host_band_gap_eV": 5.98, "stable_charges": [3, 2, 0, -1, -2], "further_charges_may_be_stable": true, "transition_levels": [{"charges": "+3/+2", "above_valence_band_eV": 1.04, "below_conduction_band_eV": 4.94}, {"charges": "+2/0", "above_valence_band_eV": 1.59, "below_conduction_band_eV": 4.39}, {"charges": "0/-1", "above_valence_band_eV": 4.49, "below_conduction_band_eV": 1.49}, {"charges": "-1/-2", "above_valence_band_eV": 4.96, "below_conduction_band_eV": 1.02}], "formation_energy_with_fermi_level_at_valence_band_top_eV": {"+3": null, "+2": null, "0": 4.67, "-1": 9.16, "-2": 14.11}, "formation_energy_with_fermi_level_in_mid_gap_eV": 4.67, "growth_for_these_energies": {"favours_the_defect": "most", "chemical_potentials_from_elements_at_0_K_eV": {"Si": -6.86, "Zr": -9.03}, "in_equilibrium_with": ["the phases into which the crystal would decompose, in its place", "solid SiO₂ from the Materials Project"]}, "unpaired_electrons": {"+3": null, "+2": null, "0": 0, "-1": 1, "-2": 0}, "capture_of_a_carrier": {"charge_before": -1, "captures": "hole", "zero_phonon_line_eV": 4.49, "relaxation_energy_eV": 1.57, "mean_phonon_energy_meV": 59, "huang_rhys_factor": 26.4, "classical_barrier_to_nonradiative_capture_eV": 1.36, "emission_peak_if_radiative_eV": 2.92, "emission_width_at_300_K_eV": 0.79}}, "ground_state": {"method": "r²SCAN", "program": "our DFT code", "energy_above_hull_meV_per_atom": 69, "magnetic_order": "none"}, "notes_on_the_results": {"notes": ["Aligned by the mean electrostatic potential, HSE06's valence-band top lies 0.83 eV below r²SCAN's, and its conduction-band bottom 0.41 eV above r²SCAN's, whose gap is 4.74 eV with the supercell's settings. Unless it is said below, a deep level stays put while those edges move, so its depth changes by that edge's shift.", "The formation energies and levels are from single points in our DFT code with r²SCAN, at the same k-point, on the structures that VASP relaxed: the perfect cell's and the defect's at charges of +4, +3, +2, +1, 0, −1 and −2, and also as the trapped hole distorts it. The elements' energies are our DFT code's too, as the chemical potentials are. The structures, the spins, the orbitals that decide which states count and the relaxation that follows a capture are VASP's. So are r²SCAN's own gap and band edges above, and the energy by which the perfect crystal traps a carrier, which therefore compares only roughly with the energies here.", "The level (+2/0) takes more than one electron at once (negative U), and there the charge +1 lies 0.28 eV higher with its hole self-trapped (and its self-interaction taken out).", "At a charge of 0, it has 6 O at 1.82 to 2.02 Å, where Zr had 8 O at 2.15 to 2.27 Å (of which 2 O are now 2.84 Å away), and lies 0.5 Å off the site. At a charge of −1, with one unpaired electron and 57% of the atoms' spin on one Si, it has 4 O at 1.75 to 1.92 Å, where Zr had 8 O at 2.15 to 2.27 Å (of which 4 O are now 2.56 to 2.95 Å away), and lies 0.6 Å off the site. At a charge of +2, it has 6 O at 1.76 to 1.88 Å, where Zr had 8 O at 2.15 to 2.27 Å (of which 2 O are now 2.64 to 3.01 Å away), and lies 0.5 Å off the site, and one O atom has moved 1.1 Å towards the defect's site. At a charge of −2, it has 4 O at 1.91 to 2.29 Å, where Zr had 8 O at 2.15 to 2.27 Å (of which 4 O are now 2.61 to 2.90 Å away), and lies 0.5 Å off the site. At a charge of +3, with one unpaired electron and 84% of the atoms' spin on three O, it has 6 O at 1.74 to 1.88 Å, where Zr had 8 O at 2.15 to 2.27 Å (of which 2 O are now 2.74 to 2.99 Å away), and lies 0.6 Å off the site, and one O atom has moved 1.2 Å towards the defect's site.", "These energies put the crystal 28 meV per atom above its competing phases of other formulas, which is within the functional's error, so it is taken as level with them, which narrows the chemical potentials' range or fixes them.", "At a charge of −1 the defect can capture a hole from the valence-band top, which frees 4.49 eV. The atoms then move, by 3.6 amu^½ Å in mass-weighted distance, and give 1.57 eV to phonons, so the emission peaks at 2.92 eV. Of that relaxation, 0.34 eV is the correction for the cell's size, mostly for the ions' polarisation beyond it. The motion and its forces are only those within the cell. By the forces that set off that motion, the phonons' mean energy is 59 meV, and so the Huang–Rhys factor is 26. That makes the band 0.72 eV wide at half its height in the cold, and 0.79 eV at 300 K. The two states' parabolas cross 1.4 eV up, which is the classical barrier to capture without light. Any error in HSE06's gap passes into these energies. Stiff modes rule the phonons' mean energy, so the Huang–Rhys factor is a lower bound. The hole is taken from its band's edge, though by this method it first traps itself in this crystal, by 0.44 eV, which would lower the zero-phonon line by as much. In our tests in GaN, this method's emission peaks were 0.15 to 0.9 eV too low.", "A state at a charge of +4 isn't counted, since this method can't put a further, loosely held hole on the same footing as the trapped first one.", "With the Fermi level at the valence-band top, the formation energy is 3.36 eV at a charge of +1. By these runs that charge is never stable.", "By this method, but for the move of the valence-band top to HSE06's, the last hole at a charge of +3 is bound hardly more deeply, if at all, than one that traps itself in the perfect crystal, which gains 0.44 eV with its self-interaction avoided. So it may belong or pass to the host, and that charge may not be stable. An electron that might trap itself beside it wasn't sought. This Si has no valence electron left to give once the defect's charge is 0, so at +2 the further holes are on the host's atoms, some of which may have formed a new bond. Only the nearest neighbours are listed, so longer bonds may be left out. HSE06 often makes so wide a gap too narrow, by a few tenths of an eV or, in the widest, by over 2 eV, so levels may lie further from one edge or both than is given, and one just inside the true gap may be missed. The edges' error also passes into the formation energies of charged states, and of those with a shallow or localised carrier.", "At one or more charges, the potentials at the distant atoms, on which the correction for the supercell's size is aligned, disagree among themselves. So that correction is unusually uncertain there, and the values that it's likeliest to spoil aren't given.", "With two or more holes, this defect may have a lower structure than the search found, since the atoms around it can then bond or move in more ways than were tried. So the values that this is likeliest to change aren't given, and the others are for the structures that were found.", "The remaining notes are on the crystal's structure and ground state.", "The crystal lies 69 meV per atom above another structure of this formula, a measured one (COD 9005518) in space group I4_1/amd."]}, "run_times": {"this_property": ["Our DFT code, r²SCAN single point, 10 runs: from 5 s (12 atoms, 75 k-points) to 2.6 min (96 atoms, 1 k-point, spin-polarised, charged cell) on 4 vCPUs, summing to 14 min.", "Our DFT code, HSE06 single point with band energies (12 atoms, 4×4×4 k-mesh, bands at 2 k-points): 21 s on 16 vCPUs (AMD EPYC).", "Our DFT code, r²SCAN single point with band energies, 2 runs (12 atoms, 147 k-points): 6 s (bands at 4 k-points) and 10 s (bands at 18 k-points) on 4 vCPUs.", "Our DFT code, r²SCAN DFPT Γ-point phonons, permittivity and Born charges with their ground state (12 atoms, 75 k-points, further k-points of its own for the field's response): 12 s on 16 vCPUs (AMD EPYC).", "pydefect, finite-size charge corrections, 35 runs: 2 to 7 s each on 4 vCPUs, summing to 1.8 min.", "Its runs, timed or not, include those on the perfect crystal, and any on an element, but not those behind its hull of competing phases."]}}